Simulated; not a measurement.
{"formula": "Mg3WO6", "space_group": "P2_1/c", "property": "quasiparticle band gap", "method": {"name": "G₀W₀ from r²SCAN, without phonons or spin–orbit coupling, but for the values that name the coupling", "program": "dft", "known_error": "In our tests on 47 oxides of early transition metals, G₀W₀ from r²SCAN was nearly always too wide: by 0.3 eV on average against ten band gaps, and by 1.2 against 37 edges of absorption. With Ti, V or Cr that is probably partly because our basis is incomplete."}, "notes": ["For the gap with spin–orbit coupling, each band edge is moved as the coupling moves it in r²SCAN.", "Excitons absorb light below this gap: by some tens of meV in a covalent semiconductor, by up to several tenths of an eV in an oxide, and by 1 to 4 eV where molecular ions or separate groups, such as NO₂⁻ or VO₄³⁻, hold them.", "The DFT code gives the quasiparticle levels, and our own scripts extrapolate them in plane waves and k-points and interpolate them onto a denser mesh of k-points.", "Coordinates of k are in the reciprocal axes of the conventional cell."], "caution": "Some of these results are doubtful; see the notes after them.", "structure": {"cell": {"a": 5.095, "b": 5.3, "c": 9.093, "beta": 123.81}, "sites": [["Mg", "2a", 0, 0, 0], ["Mg", "4e", 0.2287, 0.0527, 0.7363], ["W", "2d", 0.5, 0, 0.5], ["O", "4e", 0.1316, 0.1764, 0.4456], ["O", "4e", 0.2507, 0.6978, 0.4172], ["O", "4e", 0.3925, 0.074, 0.2636]], "relaxed_in": "r²SCAN", "starting_structure": "a calculated one from the Materials Project"}, "values": {"band_gap_eV": 5.35, "gap_type": "direct, or nearly so", "valence_top_at": "Γ", "conduction_bottom_at": "Γ", "least_direct_gap_eV": 5.35, "numerical_error_eV": 0.07, "quasiparticle_weight_at_valence_top": 0.76, "quasiparticle_weight_at_conduction_bottom": 0.8, "gap_between_the_same_states_in_r²SCAN_eV": 3.67, "gap_between_the_same_states_with_bare_exchange_eV": 13.7, "band_gap_with_spin_orbit_eV": 5.28, "least_direct_gap_with_spin_orbit_eV": 5.28}, "ground_state": {"method": "r²SCAN", "program": "dft", "energy_above_hull_meV_per_atom": 62, "band_gap_eV": 3.64, "band_gap_with_spin_orbit_eV": 3.57, "magnetic_order": "none"}, "notes_on_the_results": {"notes": ["Other k-points, in another valley or along a flat band, lie so near an edge in energy that whether the gap is direct is too close to tell. Taken at face value, the valence band is about as high at a point near k = (0.17, 0.03, 0) as at Γ, and the conduction band is about as high at the zone-boundary point k = (0.5, 0, 0) as at Γ.", "In r²SCAN the conduction-band bottom is at the zone-boundary point k = (0.5, 0, 0), where G₀W₀'s band is too near its own bottom to tell which is lower.", "On 32 k-points, with the screening and the empty bands cut off at 100 eV, G₀W₀'s gap is an unconverged 5.12 eV. Extrapolating the mesh, from 16 and 32 points, changes that by 0.00 eV. Extrapolating the basis, by runs with harder PAW files and cutoffs of up to 260 eV on a coarser mesh, and by a remainder that is fitted to higher cutoffs in small cells, changes it by +0.23 eV. The numerical error is about ±0.07 eV, mostly from the basis.", "The remaining notes are on the crystal's structure and ground state.", "Another structure of this formula, one from Alexandria in space group R-3, lies 29 meV per atom below the crystal."]}, "run_times": {"this_property": ["G₀W₀@r²SCAN quasiparticle energies with their ground state, 4 runs (20 atoms): from 14 s (4 k-points, 543 bands, 100 eV screening cutoff) to 52 s (16 k-points, 543 bands, 100 eV screening cutoff) on 4 vCPUs (AMD EPYC), summing to 2.5 min.", "G₀W₀@r²SCAN quasiparticle energies with their ground state, 2 runs (20 atoms): 29 s (32 k-points, 543 bands, 100 eV screening cutoff) and 49 s (4 k-points, 2,036 bands, 260 eV screening cutoff) on 16 vCPUs (AMD EPYC).", "r²SCAN single point with band energies, 2 runs (20 atoms, 54 k-points): 11 s (bands at 8 k-points) and 12 s (bands at 2 k-points) on 4 vCPUs (AMD EPYC).", "r²SCAN+SOC single point with band energies (20 atoms, 54 k-points, with a search for the band edges over many further k-points): 16 s on 16 vCPUs (AMD EPYC).", "Together these used 37 vCPU-minutes."]}}